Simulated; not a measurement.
{"formula": "Sr6Ag16N", "space_group": "Im-3m", "property": "optical response and colour of a metal", "method": {"name": "r²SCAN", "program": "dft", "known_error": "In our tests on 21 metals, its reflectance near 633 nm missed the measured one by 4 percentage points in the median, but by 19 to 28 in copper, TiN and AuAl₂, and in an earlier test by 38 in VN."}, "notes": ["The spectrum is that of independent particles, without local fields or spin–orbit coupling. The free electrons' damping isn't calculated, but taken as 0.1 eV. The transitions between bands are smeared by 0.1 eV, and their lifetimes, which would smooth peaks and dips, are left out.", "A reflectance is a flat surface's at normal incidence, and the colour is that of its mirror reflection in daylight. They and ε are means over polarisations. The film is free-standing and has that mean ε, and the sunlight is AM1.5G. The sphere is far smaller than the wavelength, and a value for a range is a mean over photon energy.", "r²SCAN puts the filled d bands of Ag too high, so any transitions from them begin too low, in a true metal by some tenths of an eV.", "The lowest plasmon is taken as the first energy at which ε₁ rises through zero with an ε₂ under 2, or under 5 if that zero is sharp. The strongest peak of energy loss can lie far higher. Over 8 eV ε₁ often grazes zero, so the plasmon can be many eV wide, and another zero could have counted. Its energy hasn't been tested against measurement."], "values": {"unscreened_plasma_energy_of_free_electrons_eV": 3.42, "lowest_plasmon_eV": 8.29, "interband_onset_eV": null, "reflectance_percent": {"450 nm": 62, "550 nm": 65, "633 nm": 69, "650 nm": 69}, "permittivity_at_633_nm": {"ε1": -11, "ε2": 11}, "interband_ε2": {"0.5 eV": 101, "0.75 eV": 45, "1 eV": 32, "1.25 eV": 26, "1.5 eV": 16, "2 eV": 10, "3 eV": 4.3, "5 eV": 3.8}, "plasmonic_quality_−ε1/ε2_at_633_nm": 0.99, "colour_CIELAB": {"L*": 85, "a*": 0, "b*": 4, "C*": 4}, "sunlight_absorbed_by_an_opaque_piece_percent": 30, "daylight_through_a_10_nm_film_percent": 40, "absorption_of_a_small_sphere_in_water_um2_per_um3": {"400 to 700 nm": 37, "700 to 1350 nm": 5.1}, "mean_interband_ε2_from_800_to_2500_nm": 38}, "structure": {"cell": {"a": 10.045}, "sites": [["Sr", "12e", 0.263, 0, 0], ["Ag", "8c", 0.25, 0.25, 0.25], ["Ag", "24h", 0, 0.339, 0.339], ["N", "2a", 0, 0, 0]], "relaxed_in": "r²SCAN", "starting_structure": "a guess, made by putting other elements into another crystal's structure, and relaxing or resizing it with learned potentials"}, "ground_state": {"method": "r²SCAN", "program": "dft", "energy_above_hull_meV_per_atom": 0, "magnetic_order": "none"}, "notes_on_the_results": {"notes": ["The mean ε₁ first rises through zero at 3.93 eV, but with an ε₂ of 2.1 that is too damped to count as a plasmon. With such a loss a zero counts only if its width is under a fifth of its energy, and this one's width is 0.82 eV. The lowest zero that is sharp, or has little loss, is the plasmon at 8.29 eV.", "Up to 8 eV, the mean ε₂ of the transitions between bands has a local peak of 4.2 at 4.8 eV. It is already over 1 at 0.3 eV, the lowest energy that is looked at, so no onset is given. A clear window, in which it stays under 1 just above the plasmon, is looked for only where the plasmon lies under 5 eV.", "Between 0.5 and 5 eV, a small sphere of it in water absorbs with its most prominent peak at 3.39 eV, where its cross-section for each volume is 137 μm² per μm³ and ε is −2.9 + 2.5i. The sphere's plasmon needs ε₁ near −3.5 and a small ε₂."]}, "run_times": {"this_property": ["r²SCAN single point with independent-particle optics (23 atoms, 5×5×5 k-mesh, 358 bands, k·p interpolation between the k-points): 4.8 min on 4 vCPUs (Intel Xeon)."]}}